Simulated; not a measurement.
{"formula": "C17H13N3OS", "space_group": "P2_1/m", "property": "effective masses", "method": {"name": "r²SCAN+rVV10 without spin–orbit coupling or phonons, as the bare bands' conductivity masses, averaged over each edge's carriers at 300 K", "program": "The DFT code and BoltzTraP2 26.3.1", "known_error": "We have no test on crystals of molecules or on bands as narrow as its electrons', whose masses depend strongly on the functional, and whose real carriers often hop as small polarons."}, "notes": ["A carrier's mass is the harmonic mean over directions.", "The distance to the next band is the least at one k-point, among the states within 0.1 eV of the edge.", "A density-of-states mass gives the effective density of states at 300 K, and can lie under the conductivity mass where a band isn't parabolic.", "Coordinates of k are in the reciprocal axes of the conventional cell.", "The remaining notes are on the crystal's structure and ground state.", "In a crystal of molecules, the gap in r²SCAN+rVV10 was typically 35 to 45% narrower than by G₀W₀ in our tests."], "structure": {"cell": {"a": 10.217, "b": 6.697, "c": 10.496, "beta": 102.38}, "sites": [["C", "2e", 0.0102, 0.25, 0.0379], ["C", "2e", 0.015, 0.25, 0.1716], ["C", "2e", 0.1302, 0.25, 0.993], ["C", "2e", 0.1396, 0.25, 0.2566], ["C", "2e", 0.2545, 0.25, 0.0783], ["C", "2e", 0.258, 0.25, 0.2111], ["C", "2e", 0.5258, 0.25, 0.8344], ["C", "2e", 0.6611, 0.25, 0.8266], ["C", "2e", 0.6964, 0.25, 0.4888], ["C", "2e", 0.7002, 0.25, 0.7084], ["C", "2e", 0.7608, 0.25, 0.9485], ["C", "2e", 0.835, 0.25, 0.6998], ["C", "2e", 0.8414, 0.25, 0.5644], ["C", "2e", 0.9309, 0.25, 0.814], ["C", "2e", 0.9471, 0.25, 0.508], ["C", "4f", 0.3412, 0.5622, 0.5909], ["H", "2e", 0.0494, 0.25, 0.5636], ["H", "2e", 0.1436, 0.25, 0.3606], ["H", "2e", 0.3447, 0.25, 0.0401], ["H", "2e", 0.3539, 0.25, 0.2798], ["H", "2e", 0.6378, 0.25, 0.0595], ["H", "2e", 0.9325, 0.25, 0.4029], ["H", "2e", 0.9221, 0.25, 0.2044], ["H", "4f", 0.2868, 0.5559, 0.6697], ["H", "4f", 0.3169, 0.0707, 0.5303], ["H", "4f", 0.4483, 0.5602, 0.6338], ["O", "2e", 0.6164, 0.25, 0.5925], ["N", "2e", 0.4148, 0.25, 0.8446], ["N", "2e", 0.7383, 0.25, 0.0642], ["N", "2e", 0.8968, 0.25, 0.9342], ["S", "2e", 0.1006, 0.25, 0.8235]], "relaxed_in": "r²SCAN+rVV10", "starting_structure": "a measured one from the Crystallography Open Database"}, "values": {"electron_mass_mₑ": 7.8, "electron_masses_by_direction_mₑ": {"along b": 4.3, "at 13° from a": 10, "at 13° from the normal to the ab plane": 18}, "electron_density_of_states_mass_mₑ": 6.2, "effective_density_of_conduction_states_at_300_K_per_cm3": 3.9e+20, "conduction_bottom_at": "Γ", "distance_to_the_next_conduction_band_eV": 0.05, "hole_mass_mₑ": 1.5, "hole_masses_by_direction_mₑ": {"at 2° from c": 0.71, "along b": 1.8, "at 2° from the normal to the bc plane": 26}, "hole_density_of_states_mass_mₑ": 2.4, "effective_density_of_valence_states_at_300_K_per_cm3": 9.1e+19, "valence_top_at": "zone-boundary point k = (0.5, 0, −0.5)", "distance_to_the_next_valence_band_eV": 0.47}, "ground_state": {"method": "r²SCAN+rVV10", "program": "dft", "energy_above_hull_meV_per_atom": 250, "magnetic_order": "none"}, "run_times": {"this_property": ["r²SCAN+rVV10 single point with band energies, 5 runs (70 atoms, 18 k-points): from 14 s (bands at 28 k-points) to 60 s (bands at 320 k-points) on 16 vCPUs (AMD EPYC), summing to 3.3 min.", "BoltzTraP2, band interpolation and Boltzmann transport (70 atoms, 4 bands, 430 irreducible k-points): 4 s on 4 vCPUs (Intel Xeon).", "Together these used 53 vCPU-minutes."]}}